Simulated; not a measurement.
{"formula": "MgRuP", "space_group": "P4/nmm", "property": "Bader charges", "method": {"name": "r²SCAN, with Bader's analysis of the density", "program": "our DFT code", "known_error": "In our tests on over 100 crystals, our DFT code's and VASP's mean charges of an element differed by 0.01 e in the median, and by about 0.3 e at most, in perchlorates, where our DFT code's match a calculation with all the electrons."}, "notes": ["A Bader charge is not an oxidation state: in a salt it's usually smaller, and in an alloy it also counts how the atoms share the space.", "Our own script averages the atoms' charges, and gives any maximum of the density on a bond between two like atoms of a non-metal or metalloid to those atoms.", "Electrons between the atoms, as in an electride, count as an atom's unless the density has a maximum there."], "caution": "The crystal's structure or ground state is in some doubt; see the notes after the results.", "values": {"mean_charges_e": {"Mg": 1.61, "Ru": -0.53, "P": -1.08}, "mean_basin_volumes_Å3": {"Mg": 6.2, "Ru": 17.7, "P": 23.0}}, "structure": {"origin_choice": 2, "cell": {"a": 4.025, "c": 5.78}, "sites": [["Mg", "2c", 0.25, 0.25, 0.3335], ["Ru", "2a", 0.75, 0.25, 0], ["P", "2c", 0.25, 0.25, 0.7818]], "relaxed_in": "r²SCAN", "starting_structure": "a calculated one from the Alexandria database"}, "ground_state": {"method": "r²SCAN", "program": "our DFT code", "energy_above_hull_meV_per_atom": 51, "magnetic_order": "none"}, "notes_on_the_results": {"notes": ["The remaining notes are on the crystal's structure and ground state.", "The crystal lies 51 meV per atom above another structure of this formula, one from OQMD in space group Pnma."]}, "run_times": {"this_property": ["Our DFT code, r²SCAN single point with Bader charges (6 atoms, 864 k-points): 24 s on 4 vCPUs (Intel Xeon)."]}}